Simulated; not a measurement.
{"film": "amorphous In–Ga–Zn oxide (In:Ga:Zn = 1:1:4)", "defect": "one added H", "method": "Plane-wave PAW DFT in VASP 6.6.1, with the potentials In_d, Ga_d_GW, Zn, O and H, at 450 eV, in a periodic amorphous cell of about 72 metal atoms, made self-consistent at the one k-point (¼, ¼, ¼). Each run begins with a rough one in PBEsol, which in a charged cell gives a BRMIX warning, as it starts from neutral atoms. Every run is a single point at a structure that r²SCAN relaxed in our DFT code, in a cell that a learned potential had quenched. A defect's structure is a minimum from a search about one site. It needn't be the lowest there, nor its charge the stable one. The cell has one defect for about 100 O, and a uniform background cancels any charge. Its O are matched to the perfect film's by the least movement, which also names any vacant site, and a distance from the defect is from the nearest of that site and its H. r²SCAN and LAK are meta-GGAs, and HSE06 is a screened hybrid. A quadrupole coupling, as NMR sees it, is C_Q = eQV_zz/h, where V_zz is the largest principal value in size of the electric field gradient at the nucleus, with the atoms at rest and no spin. η is that tensor's asymmetry, from 0 to 1, and near 1 the sign of C_Q means little. Q is 2.85783 for ²H, −25.58 for ¹⁷O, 772 for ¹¹⁵In, 107 for ⁷¹Ga and 122 for ⁶⁷Zn, in mb (Pyykkö, Mol. Phys. 116, 1328, 2018), the last good to 8%. The cores are frozen, so their polarisation is left out. The atoms described are any H, any hydroxyl's O, the nearest metal to any H on metal and, where electrons are trapped, the nearby metal or pair of metals whose spheres gain most s electrons in r²SCAN. Beside an H, those must also match the metals that hold the electrons in our DFT code. If that leaves no O or no metal, the most changed one is added, which is that within 4 Å whose 1s level the defect moves most, up or down. In, Ga and Zn count as bonded to O within 2.65, 2.35 and 2.5 Å, and to H within 2.45, 2.2 and 2.25, and H to O within 1.3.", "film's_making": "The film is modelled by 6 cubic, periodic and stoichiometric cells of 156 atoms, with no surface and no hydrogen of their own. A learned potential cooled each from a melt, at 10 K/ps from 1,900 to 700 K, at no pressure. 2 more of this film's cells were dropped for beginning to crystallise. r²SCAN relaxed the cells to zero pressure, though a cube keeps a shear stress of about 1 GPa, and aged them: it put a vacancy (neutral, and +2) or a proton at each O, or a hydride beside each metal atom, relaxed, undid that and relaxed again, and kept any form that was over 0.04 eV lower with no O–O or metal–metal bond. A wider search can still find lower ones. A sputtered or ALD film isn't made so, and its structure may differ.", "known_errors": "Against PySCF's r²SCAN with all electrons in 11 small molecules, the gradients at In, Ga and Zn were on average 10 to 12% too small with the usual potentials, and 2 to 4% with semicore ones, which free the next s and p shells. With either they were about 4% too small at O, and 3% too large at H. In four cells of amorphous InGaZnO₄, semicore potentials raised In's by 10%, Ga's by 9% and Zn's by 4%. No value here is corrected for that. In five defects' cells with the usual potentials, a cutoff of 600 eV or four k-points moved an element's in r²SCAN by under 1% on average. No larger cell was tried, and no second code has repeated a film.", "lab_check": "Against seven measured couplings of Zn, Ga and O in crystalline oxides and hydroxides, r²SCAN's median miss was 20%, which misses our bar of 15%, LAK's 20% and HSE06's 18%. r²SCAN's were 20 to 26% too small at three Ga, 43% at the one Zn, and up to 17% too large at three O. With semicore potentials, which we tried afterwards, its median miss was 18%. We found none at In or H, or in a film.", "series": "Quadrupole couplings: added H atoms in amorphous In–Ga–Zn oxide (In:Ga:Zn = 1:1:4)", "cell": {"name": "cell 1, site 103", "atoms_with_no_defect": "In12 Ga12 Zn48 O84", "side_Å": 12.49, "film's_density_g/cm³": 5.7}, "charge": "+1", "hydrogen_is": "a hydroxyl", "atoms_within_4_Å_of_the_defect_or_described_below,_by_their_numbers_in_this_cell,_xyz_in_Å": "H 156: 0.00 0.00 0.00; O 119: -0.79 -0.55 -0.31; O 98: 1.19 0.62 0.82; Zn 43: 2.19 0.20 -0.82; Zn 69: 0.27 -0.03 2.38; Zn 56: -0.38 -2.34 0.53; In 4: -2.35 0.79 0.24; Zn 61: -0.70 -0.79 -2.42; O 77: 0.99 0.24 -2.47; O 95: -1.60 0.79 2.26; Ga 22: 1.70 2.46 1.02; O 103: -0.43 -1.95 2.46; O 134: -1.73 2.75 -0.33; O 82: 2.19 2.33 -0.85; O 153: 1.23 -3.20 -0.08; O 92: -2.37 0.09 -2.52; O 125: 3.00 -1.65 -1.20; Zn 62: -2.22 -1.07 2.81; O 75: -0.22 -2.68 -2.70; O 81: -3.37 -1.40 1.26; In 3: 1.18 2.50 -2.69; Zn 68: 2.89 -2.54 0.56; Zn 65: 1.67 -2.85 -2.14; O 107: -1.81 -3.53 0.00", "about_this_form": ["The film doesn't go back once this defect is undone, so its changes include a lasting rearrangement."], "nuclei": [{"nucleus": "²H of atom 156", "is": "a hydroxyl's H", "neighbours_(and_how_many_O_each_metal_has)": "nearest O at 1.011 and 1.57 Å; its O has Zn at 2.01 Å (4 O), Zn at 2.12 Å (4 O), In at 2.14 Å (5 O)", "C_Q_MHz": {"r²SCAN": 0.165, "LAK": 0.161, "HSE06": 0.165}, "η": {"r²SCAN": 0.06, "LAK": 0.07, "HSE06": 0.07}}, {"nucleus": "¹⁷O of atom 119", "is": "a hydroxyl's O", "neighbours_(and_how_many_O_each_metal_has)": "Zn at 2.01 Å (4 O), Zn at 2.12 Å (4 O), In at 2.14 Å (5 O); H at 1.011 Å", "from_the_defect_Å": 1.01, "in_the_perfect_film": "Zn at 1.95 Å (4 O), Zn at 2.09 Å (4 O), Zn at 2.12 Å (5 O), In at 2.13 Å (5 O)", "moved_from_there_Å": 0.32, "in_the_perfect_film_in_r²SCAN": {"C_Q_MHz": -3.16, "η": 0.43}, "C_Q_MHz": {"r²SCAN": 3.99, "LAK": 4.11, "HSE06": 4.06}, "η": {"r²SCAN": 0.59, "LAK": 0.73, "HSE06": 0.56}}, {"nucleus": "¹¹⁵In of atom 4", "is": "the most changed metal within 4 Å", "neighbours": "O at 2.08, 2.13, 2.14, 2.16 and 2.62 Å; nearest metal Zn at 3.02 Å", "from_the_defect_Å": 2.49, "in_the_perfect_film": "O at 2.12, 2.13, 2.15, 2.22 and 2.46 Å; nearest metal Zn at 2.98 Å", "moved_from_there_Å": 0.27, "in_the_perfect_film_in_r²SCAN": {"C_Q_MHz": -198, "η": 0.52}, "C_Q_MHz": {"r²SCAN": -218, "LAK": -216, "HSE06": -228}, "η": {"r²SCAN": 0.72, "LAK": 0.7, "HSE06": 0.73}}], "other_atoms_within_4_Å": {"columns": "the atom (and its neighbours), its distance from the defect in Å, C_Q in MHz in the perfect film in r²SCAN, the same here in r²SCAN, LAK and HSE06, and η here in r²SCAN", "rows": ["O 98 (GaZn2, was GaZn3) 1.57 1.69 3.53 3.26 3.72 0.38", "Zn 43 (5 O) 2.35 -20.5 12.3 12.6 -12.6 0.98", "Zn 69 (4 O) 2.40 20.1 21.1 21.4 21.4 0.41", "Zn 56 (4 O) 2.42 -5.1 11.1 11.3 11.5 0.51", "Zn 61 (4 O) 2.64 22.0 27.2 27.9 27.9 0.72", "O 77 (InGaZn2) 2.67 -1.83 1.62 1.59 1.66 0.68", "O 95 (In2Zn2) 2.88 2.13 2.87 2.67 3.07 0.40", "Ga 22 (5 O) 3.16 21.6 -17.3 -17.3 -18.1 0.91", "O 103 (Zn4) 3.17 -2.02 -2.27 -2.16 -2.35 0.91", "O 134 (InGaZn) 3.27 5.23 5.49 5.12 5.71 0.48", "O 82 (InGaZn3, was InGaZn2) 3.31 2.56 -2.12 -2.00 -2.27 0.82", "O 153 (Zn4) 3.43 -0.96 2.14 2.13 2.15 0.66", "O 92 (Zn3, was InZn3) 3.46 2.38 3.17 2.94 3.34 0.26", "O 125 (GaZn3) 3.62 -2.45 -1.64 -1.58 -1.71 0.25", "Zn 62 (4 O) 3.73 15.3 -16.1 -16.3 -16.7 0.85", "O 75 (Zn4) 3.81 2.46 -2.43 -2.28 -2.51 0.85", "O 81 (InGaZn2, was GaZn2) 3.86 3.51 3.60 3.38 3.74 0.58", "In 3 (5 O) 3.86 327 318 313 337 0.62", "Zn 68 (4 O) 3.89 21.4 -20.8 -21.1 -21.9 0.81", "Zn 65 (5 O) 3.93 13.5 19.0 19.6 19.4 0.44", "O 107 (GaZn3) 3.97 2.16 2.12 1.95 2.21 0.74"]}, "run_times": ["r²SCAN ground state, with core levels and field gradients, in VASP, 2 runs (156 to 157 atoms): 375 to 739 s each on 16 vCPUs (AMD EPYC, Intel Xeon).", "LAK ground state, with core levels and field gradients, in VASP (157 atoms): 597 s on 16 vCPUs (Intel Xeon).", "HSE06 ground state, with core levels and field gradients, in VASP (157 atoms): 2,040 s on 16 vCPUs (AMD EPYC)."]}